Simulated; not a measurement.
{"formula": "YBS3", "space_group": "P2_1/c", "property": "effective masses", "method": {"name": "r²SCAN without spin–orbit coupling or phonons, as the bare bands' conductivity masses, averaged over each edge's carriers at 300 K", "program": "The DFT code and BoltzTraP2 26.3.1", "known_error": "In our tests against HSE06 with spin–orbit coupling, r²SCAN's mean masses were 8% off for the electrons of 12 semiconductors and 13% off for the holes of nine, which were mostly too light."}, "notes": ["A carrier's mass is the harmonic mean over directions.", "The distance to the next band is the least at one k-point, among the states within 0.1 eV of the edge.", "Coordinates of k are in the reciprocal axes of the conventional cell.", "The remaining notes are on the crystal's structure and ground state.", "The gap in r²SCAN is typically 20 to 30% too narrow, by our tests."], "structure": {"cell": {"a": 6.262, "b": 7.133, "c": 10.463, "beta": 124.07}, "sites": [["Y", "4e", 0.2028, 0.1282, 0.2474], ["B", "4e", 0.1972, 0.6521, 0.0936], ["S", "4e", 0.0617, 0.1973, 0.9321], ["S", "4e", 0.2756, 0.6855, 0.9523], ["S", "4e", 0.3843, 0.0041, 0.7551]], "relaxed_in": "r²SCAN", "starting_structure": "a calculated one from the Alexandria database"}, "values": {"electron_mass_mₑ": 1.1, "electron_masses_by_direction_mₑ": {"normal to the ab plane": 0.75, "along a": 1.1, "along b": 2.1}, "electron_density_of_states_mass_mₑ": 1.7, "effective_density_of_conduction_states_at_300_K_per_cm3": 5.7e+19, "conduction_bottom_at": "near k = (0.5, 0.43, 0)", "distance_to_the_next_conduction_band_eV": 0.0, "hole_mass_mₑ": 1.5, "hole_masses_by_direction_mₑ": {"at 4° from c": 0.85, "along b": 1.3, "at 4° from the normal to the bc plane": 12}, "hole_density_of_states_mass_mₑ": 2.8, "effective_density_of_valence_states_at_300_K_per_cm3": 1.1e+20, "valence_top_at": "near k = (0.34, 0, 0.03)", "distance_to_the_next_valence_band_eV": 0.05}, "ground_state": {"method": "r²SCAN", "program": "dft", "energy_above_hull_meV_per_atom": 28, "magnetic_order": "none"}, "run_times": {"this_property": ["r²SCAN single point with band energies, 6 runs (20 atoms, 24 k-points): from 7 s (bands at 21 k-points) to 22 s (bands at 320 k-points) on 16 vCPUs (AMD EPYC), summing to 1.7 min.", "r²SCAN single point with band energies (20 atoms, 24 k-points, bands at 2 k-points): 10 s on 4 vCPUs (AMD EPYC).", "BoltzTraP2, band interpolation and Boltzmann transport (20 atoms, 5 bands, 560 irreducible k-points): 21 s on 4 vCPUs (AMD EPYC).", "Together these used 29 vCPU-minutes."]}}